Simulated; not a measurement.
{"material": "amorphous Al₀.₆Si₀.₄O₁.₇ on monolayer MoS₂", "family": "amorphous insulators on monolayer channels", "design": {"channel": "MoS2", "host": "Al", "guest": "Si", "share": 0.4, "nitrogen": 0}, "what": "band alignment of amorphous Al₀.₆Si₀.₄O₁.₇ and monolayer MoS₂, as the mean of 16 stacks", "method": "A stack is periodic, with one perfect trigonal prismatic sheet of 12 formula units between the two faces of a film of the insulator. The film was melted and quenched alone by the learned potential PET-MAD, with every mass set to 25 u, and four hydrogens on each face, which extra anions balance (two H₂O in an oxide). Restraints kept it within 21 Å, the anions apart, and each hydrogen on an anion near its face. That potential, with D3's dispersion, laid the sheet on the film and set the stack's height. Then r²SCAN+rVV10 relaxed its atoms for up to about eight steps at Γ, and r²SCAN at one other k-point lined up the sheet and the film's middle by the potentials at their atoms. The insulator's edges are medians over 6 cells of the glass alone, which PET-MAD quenched and r²SCAN relaxed. They are from PBE0 with 1/ε∞ of exact exchange, in one snapshot of PET-MAD's zero-point and 300 K vibrations. The sheet is cut from the 2H crystal, as r²SCAN+rVV10 relaxes that. Its edges are the free sheet's in HSE06, each moved as spin–orbit coupling moves r²SCAN's. The code is our DFT code, but for the crystal, the spin–orbit shifts and the glass's ε∞, which are VASP's. The optical permittivity is from r²SCAN in VASP.", "check_against_measurements": {"summary": "This method failed its check, against 20 barriers for holes by photoemission on MoS₂ and WS₂ of one or more layers. A change of insulator was 1.31 eV off (root mean square), where 0.5 was allowed and predicting no change gives 1.28. The values were 1.0 eV off, and the worst, one each of TiO₂ and ZnO, 2.5 eV. Three changes of channel on silica were 0.95 eV off, against 0.57. Six conduction edges by internal photoemission were from 0.4 eV too low to 1.4 eV too high. These figures are from before hydrogen was tethered to the anions in the melt. The channel's gap, which the barrier for electrons subtracts, is unchecked, as are the density, the permittivity and the bonds.", "properties": {}}, "caveats": ["The barriers rest on the dipoles of the film's faces, which the potential and the assumed amount of hydrogen set, and the standard errors leave that out. The potential feels no long-range field, and nothing keeps a film unpolarised. So a stack's barriers are for the film's middle, between faces whose own can differ by 2 eV. An insulator that is grown on a sheet may meet it quite differently, and its screening of the sheet's gap isn't included.", "A stack has a gap if r²SCAN gives it over 0.3 eV at its one k-point. The others are averaged in, and the mean is unsound if they are the majority.", "By our own rule, a cell is partly crystallised if its cations' strongest Bragg peak is over half a perfect crystal's. Glassy ones have 0.15 to 0.4 of it, and some lie between.", "The hybrid's gaps of these glasses can miss those of real films by about 2 eV either way. Silica's is 9.9 eV against a measured 8.9 (Afanas'ev and Stesmans, 2000).", "The quick quench leaves defects in some films, such as molecules of water, or silicon with under four anions."], "against_photoemission": "This very pair wasn't compared. In the check's Al₂O₃ on monolayer MoS₂, the insulator's conduction edge over the channel's valence edge is 0.31 eV above one group's measured value, and the barrier for holes is 0.61 eV below one group's measured value. In the check's Al₂O₃ on multilayer MoS₂, the barrier for holes is within 0.1 eV of the median of 2 series of measurements (whose values span 0.0 eV). In the check's Al₀.₇₁Hf₀.₂₉O₁.₆₅ on multilayer MoS₂, the barrier for holes is 0.25 eV below one group's measured value. This design may miss by another amount.", "percent_of_stacks_with_a_gap": 100.0, "channel_gap_ev": 2.088, "values": {"electron_barrier_ev": 2.426, "hole_barrier_ev": 3.625, "insulator_gap_ev": 8.139, "density_g_cm3": 2.423, "optical_permittivity": 2.313}, "standard_errors_of_sampling": {"electron_barrier_ev": 0.172, "hole_barrier_ev": 0.16, "insulator_gap_ev": 0.098, "density_g_cm3": 0.053, "optical_permittivity": 0.035}, "standard_deviation_between_stacks_ev": 0.626, "with_the_glass_edges_from": {"r2scan": {"electron_barrier_ev": 1.445, "hole_barrier_ev": 1.285}, "hse06": {"electron_barrier_ev": 1.688, "hole_barrier_ev": 2.151}, "dielectric_dependent_pbe0_at_rest": {"electron_barrier_ev": 2.59, "hole_barrier_ev": 3.765}}, "partly_crystallised_but_counted_with_the_rest": {"stacks": "0 of 16", "cells_of_the_glass": "0 of 6"}, "estimate_for_four_sheets": {"how": "No such stack was calculated. Four free sheets' edges are placed by the potentials at their outermost sheet's atoms, in the monolayer's line-up. They are from a 6×6 k-mesh, which can widen the gap by about 0.1 eV.", "electron_barrier_ev": 2.434, "hole_barrier_ev": 4.165, "channel_gap_ev": 1.541}, "definitions": "The barrier for holes is the channel's valence edge less the insulator's, and that for electrons is the insulator's conduction edge less the channel's. By our own rule, the glass's valence edge passes over one filled level for every 20 anions, which in oxides usually puts it 0.2 to 0.7 eV under the highest, and with nitrogen can put it further. Its conduction edge passes over up to as many empty levels that are spread over fewer than ten atoms.", "run_times": ["r²SCAN and HSE06 on the channel in our DFT code, 2 runs (3 to 12 atoms): 8 to 30 s each on 16 vCPUs (AMD EPYC, Intel Xeon).", "melt, quench and vibrations of the glass with PET-MAD, 6 runs (116 atoms): 2,317 to 2,415 s each on 4 vCPUs (AMD EPYC).", "r²SCAN relaxation of the glass in our DFT code, 6 runs (116 atoms): 118 to 211 s each on 16 vCPUs (AMD EPYC, Intel Xeon).", "levels of the glass in our DFT code, once with HSE06 and twice with dielectric-dependent PBE0, 6 runs (116 atoms): 167 to 314 s each on 16 vCPUs (AMD EPYC, Intel Xeon).", "melt and quench of the film with PET-MAD, 16 runs (147 atoms): 955 to 2,383 s each on 4 vCPUs (AMD EPYC, Intel Xeon).", "relaxation of the sheet on the film with PET-MAD and D3, 16 runs (183 atoms): 192 to 834 s each on 4 vCPUs (AMD EPYC, Intel Xeon).", "r²SCAN+rVV10 relaxation of the stack in our DFT code, 16 runs (183 atoms): 45 to 253 s each on 16 vCPUs (AMD EPYC, Intel Xeon)."]}